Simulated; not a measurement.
{"formula": "Nd2Ni7P4", "space_group": "Pmn2_1", "property": "optical response and colour of a metal", "method": {"name": "r²SCAN", "program": "our DFT code", "known_error": "In our tests on 21 metals, its reflectance near 633 nm missed the measured one by 4 percentage points in the median, but by 19 to 28 in copper, TiN and AuAl₂, and in an earlier test by 38 in VN."}, "notes": ["The spectrum is that of independent particles, without local fields or spin–orbit coupling. The free electrons' damping isn't calculated, but taken as 0.1 eV. The transitions between bands are smeared by 0.1 eV, and their lifetimes, which would smooth peaks and dips, are left out.", "A reflectance is a flat surface's at normal incidence, and the colour is that of its mirror reflection in daylight. They and ε are means over polarisations. The film is free-standing and has that mean ε, and the sunlight is AM1.5G. The sphere is far smaller than the wavelength, and a value for a range is a mean over photon energy.", "The 4f electrons of Nd are held in the core, so every transition from or to them is missing.", "The lowest plasmon is taken as the first energy at which ε₁ rises through zero with an ε₂ under 2, or under 5 if that zero is sharp. The strongest peak of energy loss can lie far higher. Over 8 eV ε₁ often grazes zero, so the plasmon can be many eV wide, and another zero could have counted. Its energy hasn't been tested against measurement.", "The remaining notes are on the crystal's structure and ground state.", "Nd is calculated as trivalent, with its 4f electrons held in the core, so their moment and levels are left out. Its PAW file is pslibrary's, regenerated with an added f projector that was set by agreement with VASP."], "structure": {"cell": {"a": 3.743, "b": 9.188, "c": 10.399}, "sites": [["Nd", "2a", 0, 0.0612, 0], ["Nd", "2a", 0, 0.4364, 0.2156], ["Ni", "2a", 0, 0.0623, 0.6959], ["Ni", "2a", 0, 0.095, 0.3034], ["Ni", "2a", 0, 0.3052, 0.7908], ["Ni", "2a", 0, 0.4172, 0.5196], ["Ni", "2a", 0, 0.6815, 0.4753], ["Ni", "2a", 0, 0.725, 0.8887], ["Ni", "2a", 0, 0.7464, 0.1188], ["P", "2a", 0, 0.1844, 0.5049], ["P", "2a", 0, 0.4768, 0.9328], ["P", "2a", 0, 0.8164, 0.6899], ["P", "2a", 0, 0.8418, 0.3054]], "relaxed_in": "r²SCAN", "starting_structure": "a measured one from the Crystallography Open Database"}, "values": {"unscreened_plasma_energy_of_free_electrons_eV": 2.03, "least_unscreened_plasma_energy_over_polarisations_eV": 1.7, "polarisation_of_plasmon_and_onset": "along a", "lowest_plasmon_eV": 17.66, "interband_onset_eV": null, "reflectance_percent": {"450 nm": 41, "550 nm": 45, "633 nm": 49, "650 nm": 50}, "permittivity_at_633_nm": {"ε1": -0.42, "ε2": 15}, "interband_ε2": {"0.5 eV": 76, "0.75 eV": 42, "1 eV": 31, "1.25 eV": 27, "1.5 eV": 21, "2 eV": 14, "3 eV": 11, "5 eV": 8.0}, "plasmonic_quality_−ε1/ε2_at_633_nm": 0.03, "colour_CIELAB": {"L*": 73, "a*": 3, "b*": 5, "C*": 6}, "sunlight_absorbed_by_an_opaque_piece_percent": 47, "daylight_through_a_10_nm_film_percent": 34, "width_of_hyperbolic_range_eV": 0.0, "absorption_of_a_small_sphere_in_water_um2_per_um3": {"400 to 700 nm": 18, "700 to 1350 nm": 6.2}, "mean_interband_ε2_from_800_to_2500_nm": 36}, "ground_state": {"method": "r²SCAN", "program": "our DFT code", "energy_above_hull_meV_per_atom": 0, "magnetic_order_without_4f_moments": "none"}, "notes_on_the_results": {"notes": ["The free electrons' plasma energy is 2.03 eV (2.4 along a, 1.7 along b and 1.9 along c). The plasmon is given for light polarised along a, where the crystal conducts best. That polarisation's ε₁ first rises through zero at 0.99 eV, but with an ε₂ of 25 that is too damped to count as a plasmon. The lowest zero that is sharp, or has little loss, is the plasmon at 17.66 eV.", "For light polarised along a, the ε₂ of the transitions between bands is already over 1 at 0.3 eV, the lowest energy that is looked at, so no onset is given. A clear window, in which it stays under 1 just above the plasmon, is looked for only where the plasmon lies under 5 eV.", "At 633 nm, by axis, ε is 1.5 + 17i along a, −1.1 + 14i along b and −1.6 + 13i along c.", "The absorption of a small sphere of it in water has no strong, clear peak between 0.5 and 5 eV, but rises to 43 μm² per μm³ by 5 eV. The sphere's plasmon needs ε₁ near −3.5 and a small ε₂.", "From 1.00 eV to 2.14 eV, ε₁ is negative for one polarisation and positive for another, and that is the widest of several such stretches. But to count as hyperbolic it has to be larger in size than ε₂ in both, and no such range is 0.05 eV wide. Within that stretch it comes nearest at 1.20 eV, where ε is 4.1 + 24i along a, −0.31 + 30i along b and −7.8 + 28i along c."]}, "run_times": {"this_property": ["Our DFT code, r²SCAN single point with independent-particle optics (26 atoms, 192 k-points, 96-point k-mesh for the optics, 371 bands, k·p interpolation between the k-points): 98 s on 16 vCPUs (AMD EPYC)."]}}